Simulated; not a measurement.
{"material": "amorphous Si₀.₈P₀.₂O₂.₁ on monolayer MoSe₂", "family": "amorphous insulators on monolayer channels", "design": {"channel": "MoSe2", "host": "Si", "guest": "P", "share": 0.2, "nitrogen": 0}, "what": "one periodic stack of amorphous Si₀.₈P₀.₂O₂.₁ and monolayer MoSe₂, with two interfaces", "formula": "Mo12H8O88P8Se24Si32", "method": "A stack is periodic, with one perfect trigonal prismatic sheet of 12 formula units between the two faces of a film of the insulator. The film was melted and quenched alone by the learned potential PET-MAD, with every mass set to 25 u, and four hydrogens on each face, which extra anions balance (two H₂O in an oxide). Restraints kept it within 21 Å, the anions apart, and each hydrogen on an anion near its face. That potential, with D3's dispersion, laid the sheet on the film and set the stack's height. Then r²SCAN+rVV10 relaxed its atoms for up to about eight steps at Γ, and r²SCAN at one other k-point lined up the sheet and the film's middle by the potentials at their atoms. The insulator's edges are medians over 6 cells of the glass alone, which PET-MAD quenched and r²SCAN relaxed. They are from PBE0 with 1/ε∞ of exact exchange, in one snapshot of PET-MAD's zero-point and 300 K vibrations. The sheet is cut from the 2H crystal, as r²SCAN+rVV10 relaxes that. Its edges are the free sheet's in HSE06, each moved as spin–orbit coupling moves r²SCAN's. The code is our DFT code, but for the crystal, the spin–orbit shifts and the glass's ε∞, which are VASP's.", "check_against_measurements": {"summary": "This method failed its check, against 20 barriers for holes by photoemission on MoS₂ and WS₂ of one or more layers. A change of insulator was 1.31 eV off (root mean square), where 0.5 was allowed and predicting no change gives 1.28. The values were 1.0 eV off, and the worst, one each of TiO₂ and ZnO, 2.5 eV. Three changes of channel on silica were 0.95 eV off, against 0.57. Six conduction edges by internal photoemission were from 0.4 eV too low to 1.4 eV too high. These figures are from before hydrogen was tethered to the anions in the melt. The channel's gap, which the barrier for electrons subtracts, is unchecked, as are the density, the permittivity and the bonds.", "properties": {}}, "caveats": ["The barriers rest on the dipoles of the film's faces, which the potential and the assumed amount of hydrogen set, and the standard errors leave that out. The potential feels no long-range field, and nothing keeps a film unpolarised. So a stack's barriers are for the film's middle, between faces whose own can differ by 2 eV. An insulator that is grown on a sheet may meet it quite differently, and its screening of the sheet's gap isn't included.", "A stack has a gap if r²SCAN gives it over 0.3 eV at its one k-point. The others are averaged in, and the mean is unsound if they are the majority.", "By our own rule, a cell is partly crystallised if its cations' strongest Bragg peak is over half a perfect crystal's. Glassy ones have 0.15 to 0.4 of it, and some lie between.", "The hybrid's gaps of these glasses can miss those of real films by about 2 eV either way. Silica's is 9.9 eV against a measured 8.9 (Afanas'ev and Stesmans, 2000).", "The quick quench leaves defects in some films, such as molecules of water, or silicon with under four anions."], "this_stack": {"electron_barrier_ev": 2.824, "hole_barrier_ev": 4.604, "r2scan_gap_at_one_k_point_ev": 1.981}, "mean_of_all_stacks": {"electron_barrier_ev": 2.487, "hole_barrier_ev": 4.941, "percent_with_a_gap": 81.25}, "partly_crystallised": false, "strongest_bragg_peak_of_the_cations": 0.186, "closest_pair_across_without_hydrogen": {"atoms": "Se–O", "angstrom": 2.98}, "hydrogens_on_no_anion": 0, "oxygens_with_two_or_more_hydrogens": 0, "silicons_with_under_four_anions": 1, "quench_ps": 13.8, "structure_from_learned_potential": {"lattice_angstrom": [[11.46, 0.0, 0.0], [-5.73, 9.924, 0.0], [0.0, 0.0, 29.058]], "sites_fractional": [["Mo", 0.1836, 0.6734, 0.0619], ["Se", 0.8498, 0.3389, 0.0062], ["Se", 0.8515, 0.3404, 0.1193], ["Mo", 0.3503, 0.0068, 0.0623], ["Se", 0.0167, 0.6725, 0.005], ["Se", 0.0178, 0.6735, 0.1194], ["Mo", 0.1835, 0.1722, 0.0627], ["Se", 0.8504, 0.8396, 0.0059], ["Se", 0.8515, 0.8402, 0.1196], ["Mo", 0.3497, 0.5058, 0.0632], ["Se", 0.0172, 0.173, 0.0054], ["Se", 0.0167, 0.1725, 0.1191], ["Mo", 0.5174, 0.8407, 0.0627], ["Se", 0.1839, 0.5058, 0.0053], ["Se", 0.1831, 0.5078, 0.119], ["Mo", 0.5172, 0.3392, 0.0634], ["Se", 0.1834, 0.0063, 0.0053], ["Se", 0.1838, 0.0059, 0.1193], ["Mo", 0.6848, 0.6733, 0.0631], ["Se", 0.351, 0.3399, 0.007], ["Se", 0.3494, 0.3389, 0.1201], ["Mo", 0.8504, 0.0062, 0.0626], ["Se", 0.5171, 0.6724, 0.0067], ["Se", 0.5175, 0.6741, 0.1199], ["Mo", 0.6832, 0.1727, 0.0632], ["Se", 0.3511, 0.8401, 0.0053], ["Se", 0.3498, 0.8401, 0.1191], ["Mo", 0.8512, 0.5066, 0.0625], ["Se", 0.5181, 0.1742, 0.0058], ["Se", 0.5158, 0.1719, 0.12], ["Mo", 0.0175, 0.8396, 0.0624], ["Se", 0.6839, 0.5061, 0.0061], ["Se", 0.685, 0.5066, 0.1196], ["Mo", 0.0173, 0.3397, 0.0623], ["Se", 0.6842, 0.0073, 0.0056], ["Se", 0.6836, 0.0061, 0.1198], ["Si", 0.368, 0.3729, 0.8885], ["O", 0.2609, 0.6622, 0.5432], ["O", 0.1115, 0.7566, 0.5685], ["O", 0.0248, 0.5813, 0.4106], ["O", 0.6308, 0.684, 0.7009], ["Si", 0.5617, 0.7212, 0.5695], ["O", 0.2747, 0.3019, 0.5935], ["O", 0.8205, 0.4835, 0.354], ["Si", 0.2854, 0.7492, 0.6881], ["O", 0.6343, 0.8501, 0.4422], ["Si", 0.9995, 0.5636, 0.8098], ["Si", 0.0202, 0.105, 0.4159], ["Si", 0.4886, 0.7384, 0.4226], ["O", 0.0758, 0.996, 0.4167], ["P", 0.9565, 0.4913, 0.4559], ["Si", 0.9399, 0.7794, 0.7947], ["O", 0.7531, 0.7509, 0.893], ["O", 0.3809, 0.237, 0.3986], ["Si", 0.3031, 0.6876, 0.7888], ["O", 0.9818, 0.9399, 0.3121], ["O", 0.005, 0.1596, 0.2759], ["Si", 0.7836, 0.8768, 0.4347], ["O", 0.6624, 0.5328, 0.237], ["Si", 0.0362, 0.0982, 0.3202], ["O", 0.971, 0.6996, 0.6889], ["O", 0.2457, 0.3788, 0.9117], ["O", 0.6149, 0.2737, 0.3748], ["O", 0.378, 0.2393, 0.8989], ["O", 0.514, 0.5029, 0.9085], ["O", 0.4745, 0.0692, 0.4182], ["O", 0.2965, 0.7664, 0.6288], ["Si", 0.267, 0.2661, 0.3786], ["Si", 0.3685, 0.9001, 0.4285], ["O", 0.4193, 0.8172, 0.398], ["Si", 0.8317, 0.8996, 0.8646], ["O", 0.0598, 0.9517, 0.6831], ["O", 0.5513, 0.6541, 0.8342], ["O", 0.6897, 0.3312, 0.2138], ["O", 0.3409, 0.4176, 0.3592], ["P", 0.7542, 0.6792, 0.5102], ["P", 0.0826, 0.8488, 0.7029], ["O", 0.3003, 0.769, 0.7461], ["O", 0.2222, 0.8775, 0.4154], ["P", 0.9368, 0.3658, 0.8874], ["O", 0.0821, 0.5347, 0.6081], ["O", 0.8917, 0.03, 0.4499], ["O", 0.1125, 0.3572, 0.2161], ["O", 0.7741, 0.7051, 0.305], ["O", 0.9314, 0.8895, 0.8278], ["O", 0.4123, 0.5275, 0.6533], ["O", 0.1174, 0.6025, 0.2316], ["O", 0.7064, 0.9123, 0.8393], ["O", 0.1584, 0.5892, 0.6899], ["Si", 0.8898, 0.5458, 0.7079], ["O", 0.0658, 0.3488, 0.6608], ["O", 0.3961, 0.6585, 0.4666], ["O", 0.0783, 0.8566, 0.4899], ["O", 0.5509, 0.2925, 0.4693], ["O", 0.6976, 0.7409, 0.5432], ["O", 0.8075, 0.4633, 0.4523], ["O", 0.9422, 0.5295, 0.7578], ["Si", 0.6903, 0.4027, 0.4955], ["O", 0.9081, 0.0201, 0.9002], ["O", 0.8406, 0.179, 0.2181], ["P", 0.6077, 0.123, 0.3752], ["O", 0.9613, 0.676, 0.8274], ["O", 0.4259, 0.8001, 0.823], ["O", 0.5987, 0.767, 0.6216], ["O", 0.9612, 0.1104, 0.3656], ["Si", 0.9778, 0.2634, 0.247], ["O", 0.9222, 0.4245, 0.839], ["O", 0.0272, 0.6035, 0.4938], ["Si", 0.1912, 0.6836, 0.5894], ["O", 0.7418, 0.3794, 0.5405], ["O", 0.9136, 0.4518, 0.6719], ["O", 0.5163, 0.5776, 0.2977], ["Si", 0.6774, 0.6018, 0.734], ["O", 0.5416, 0.5039, 0.764], ["Si", 0.9744, 0.6119, 0.3636], ["O", 0.4495, 0.5628, 0.5658], ["P", 0.7192, 0.4371, 0.2471], ["O", 0.8692, 0.5323, 0.2594], ["O", 0.9686, 0.3739, 0.28], ["O", 0.1952, 0.1732, 0.3338], ["O", 0.5194, 0.8121, 0.5395], ["O", 0.5171, 0.6519, 0.3855], ["O", 0.9905, 0.4748, 0.9224], ["O", 0.0659, 0.842, 0.7587], ["O", 0.2164, 0.8542, 0.6902], ["O", 0.7953, 0.7045, 0.7685], ["O", 0.6007, 0.4806, 0.3639], ["O", 0.6552, 0.5356, 0.4961], ["Si", 0.429, 0.182, 0.4414], ["O", 0.3748, 0.3965, 0.833], ["Si", 0.4915, 0.5339, 0.351], ["Si", 0.5502, 0.8038, 0.8472], ["O", 0.5282, 0.7554, 0.9015], ["O", 0.0066, 0.2843, 0.8812], ["Si", 0.6547, 0.6509, 0.2678], ["O", 0.5412, 0.053, 0.333], ["O", 0.8017, 0.8396, 0.3823], ["O", 0.7235, 0.1372, 0.4004], ["O", 0.1609, 0.2478, 0.4195], ["O", 0.16, 0.6177, 0.8151], ["O", 0.3743, 0.869, 0.4824], ["O", 0.7328, 0.5109, 0.71], ["O", 0.8041, 0.7694, 0.4668], ["O", 0.8747, 0.6869, 0.5354], ["Si", 0.5172, 0.6855, 0.668], ["Si", 0.3831, 0.747, 0.509], ["Si", 0.4458, 0.5233, 0.799], ["O", 0.4365, 0.752, 0.689], ["O", 0.782, 0.252, 0.8965], ["Si", 0.5919, 0.6561, 0.893], ["Si", 0.0288, 0.7259, 0.5221], ["O", 0.0598, 0.6119, 0.3198], ["O", 0.3483, 0.5736, 0.7791], ["P", 0.6702, 0.4033, 0.3476], ["Si", 0.1623, 0.9517, 0.4484], ["Si", 0.3642, 0.4485, 0.6049], ["O", 0.6653, 0.7657, 0.2342], ["Si", 0.8805, 0.8106, 0.3419], ["O", 0.9597, 0.7427, 0.3656], ["O", 0.642, 0.3676, 0.2957], ["P", 0.0565, 0.4698, 0.6581], ["O", 0.9812, 0.3795, 0.4587], ["Si", 0.01, 0.5291, 0.272], ["O", 0.2957, 0.0814, 0.4699], ["H", 0.618, 0.7432, 0.2051], ["H", 0.1329, 0.3128, 0.1919], ["H", 0.7839, 0.219, 0.2143], ["H", 0.1437, 0.5448, 0.2157], ["H", 0.3057, 0.1701, 0.9167], ["H", 0.152, 0.3447, 0.898], ["H", 0.7251, 0.2915, 0.8983], ["H", 0.9386, 0.1154, 0.8918]]}, "structure_after_r2scan": {"lattice_angstrom": [[11.46, 0.0, 0.0], [-5.73, 9.924, 0.0], [0.0, 0.0, 29.058]], "sites_fractional": [["Mo", 0.2309, 0.6741, 0.0618], ["Se", 0.8968, 0.339, 0.0058], ["Se", 0.8966, 0.3405, 0.1195], ["Mo", 0.3979, 0.0074, 0.0624], ["Se", 0.0637, 0.6734, 0.0046], ["Se", 0.0645, 0.6731, 0.1194], ["Mo", 0.2301, 0.1733, 0.0633], ["Se", 0.8979, 0.8409, 0.0054], ["Se", 0.8977, 0.8397, 0.1199], ["Mo", 0.3973, 0.5067, 0.0626], ["Se", 0.063, 0.1726, 0.0058], ["Se", 0.0631, 0.1735, 0.1201], ["Mo", 0.5647, 0.841, 0.0621], ["Se", 0.2304, 0.5066, 0.0047], ["Se", 0.2321, 0.5091, 0.119], ["Mo", 0.5648, 0.3403, 0.0632], ["Se", 0.2306, 0.0076, 0.0055], ["Se", 0.231, 0.0061, 0.1198], ["Mo", 0.7322, 0.6736, 0.0625], ["Se", 0.3969, 0.3388, 0.0068], ["Se", 0.3977, 0.3407, 0.1203], ["Mo", 0.8964, 0.0063, 0.063], ["Se", 0.5653, 0.6729, 0.0055], ["Se", 0.5651, 0.6745, 0.1194], ["Mo", 0.7302, 0.1725, 0.0629], ["Se", 0.3981, 0.8412, 0.0048], ["Se", 0.3975, 0.8403, 0.1192], ["Mo", 0.8979, 0.507, 0.0622], ["Se", 0.5651, 0.1745, 0.0054], ["Se", 0.5637, 0.1728, 0.1201], ["Mo", 0.0641, 0.8399, 0.0625], ["Se", 0.7307, 0.5062, 0.0051], ["Se", 0.7324, 0.5079, 0.1196], ["Mo", 0.0642, 0.3408, 0.0625], ["Se", 0.7316, 0.0075, 0.005], ["Se", 0.7294, 0.0057, 0.1201], ["Si", 0.3576, 0.3365, 0.8908], ["O", 0.2364, 0.664, 0.5389], ["O", 0.11, 0.7753, 0.5735], ["O", 0.0165, 0.6191, 0.4191], ["O", 0.598, 0.6142, 0.6927], ["Si", 0.5441, 0.7298, 0.5683], ["O", 0.3188, 0.2992, 0.5563], ["O", 0.8195, 0.5183, 0.361], ["Si", 0.2542, 0.6884, 0.6845], ["O", 0.6326, 0.8815, 0.446], ["Si", 0.9723, 0.5177, 0.8054], ["Si", 0.0202, 0.1416, 0.42], ["Si", 0.4887, 0.7745, 0.4239], ["O", 0.0706, 0.0285, 0.4234], ["P", 0.9465, 0.5193, 0.462], ["Si", 0.9058, 0.7308, 0.7889], ["O", 0.7335, 0.7203, 0.8902], ["O", 0.3781, 0.2666, 0.4037], ["Si", 0.2783, 0.6441, 0.786], ["O", 0.9828, 0.9756, 0.3158], ["O", 0.0149, 0.1998, 0.2793], ["Si", 0.7843, 0.9169, 0.4373], ["O", 0.6715, 0.5662, 0.2402], ["Si", 0.0396, 0.1348, 0.3237], ["O", 0.9271, 0.6418, 0.685], ["O", 0.2296, 0.3275, 0.9154], ["O", 0.6185, 0.3069, 0.3803], ["O", 0.3867, 0.2148, 0.9009], ["O", 0.4992, 0.4741, 0.9088], ["O", 0.472, 0.1025, 0.4253], ["O", 0.2832, 0.7274, 0.6268], ["Si", 0.2676, 0.3005, 0.3836], ["Si", 0.3638, 0.9322, 0.4329], ["O", 0.4193, 0.8556, 0.4011], ["Si", 0.8091, 0.864, 0.8592], ["O", 0.0278, 0.8933, 0.674], ["O", 0.5285, 0.6152, 0.8324], ["O", 0.6998, 0.3615, 0.2214], ["O", 0.3438, 0.453, 0.3652], ["P", 0.7574, 0.7237, 0.512], ["P", 0.0449, 0.7903, 0.697], ["O", 0.2768, 0.7189, 0.7409], ["O", 0.219, 0.912, 0.4188], ["P", 0.9329, 0.3392, 0.8848], ["O", 0.0411, 0.5339, 0.6025], ["O", 0.8873, 0.0716, 0.4521], ["O", 0.0749, 0.3797, 0.214], ["O", 0.7721, 0.7387, 0.3091], ["O", 0.8998, 0.8433, 0.821], ["O", 0.4045, 0.476, 0.6338], ["O", 0.1276, 0.6367, 0.242], ["O", 0.6817, 0.8737, 0.8342], ["O", 0.1222, 0.5314, 0.6823], ["Si", 0.8553, 0.4883, 0.7043], ["O", 0.037, 0.3219, 0.6312], ["O", 0.3931, 0.6872, 0.4663], ["O", 0.0791, 0.8818, 0.4945], ["O", 0.5424, 0.329, 0.4749], ["O", 0.689, 0.7805, 0.5417], ["O", 0.7951, 0.481, 0.4579], ["O", 0.919, 0.4782, 0.7526], ["Si", 0.6799, 0.4404, 0.5008], ["O", 0.893, 0.988, 0.8924], ["O", 0.8132, 0.187, 0.234], ["P", 0.5738, 0.1446, 0.3721], ["O", 0.9278, 0.6269, 0.821], ["O", 0.4018, 0.7603, 0.8185], ["O", 0.5721, 0.7382, 0.6218], ["O", 0.9647, 0.1474, 0.3691], ["Si", 0.9626, 0.2881, 0.2523], ["O", 0.8996, 0.3801, 0.8352], ["O", 0.0042, 0.624, 0.502], ["Si", 0.1707, 0.677, 0.5877], ["O", 0.7197, 0.4241, 0.5491], ["O", 0.8795, 0.3991, 0.6656], ["O", 0.5172, 0.6006, 0.3003], ["Si", 0.643, 0.542, 0.7307], ["O", 0.5097, 0.4558, 0.7627], ["Si", 0.973, 0.6468, 0.3699], ["O", 0.4441, 0.5751, 0.5524], ["P", 0.7266, 0.4709, 0.2527], ["O", 0.8745, 0.5667, 0.2673], ["O", 0.9664, 0.403, 0.287], ["O", 0.1975, 0.2077, 0.3388], ["O", 0.4943, 0.8249, 0.5452], ["O", 0.5198, 0.6932, 0.3854], ["O", 0.0028, 0.4618, 0.9137], ["O", 0.0306, 0.7933, 0.7522], ["O", 0.1739, 0.7863, 0.6854], ["O", 0.7618, 0.6542, 0.7625], ["O", 0.6, 0.5134, 0.3704], ["O", 0.6615, 0.582, 0.4949], ["Si", 0.4229, 0.2136, 0.4478], ["O", 0.355, 0.3576, 0.8352], ["Si", 0.4931, 0.5678, 0.3542], ["Si", 0.5262, 0.7652, 0.8434], ["O", 0.5059, 0.7225, 0.8982], ["O", 0.997, 0.2526, 0.8783], ["Si", 0.6558, 0.6807, 0.2703], ["O", 0.4743, 0.0907, 0.3354], ["O", 0.8024, 0.8773, 0.3854], ["O", 0.6876, 0.1277, 0.3839], ["O", 0.1609, 0.2831, 0.4241], ["O", 0.1339, 0.5807, 0.8108], ["O", 0.3625, 0.8903, 0.486], ["O", 0.6969, 0.4454, 0.71], ["O", 0.816, 0.8169, 0.4698], ["O", 0.8719, 0.731, 0.5411], ["Si", 0.4871, 0.6224, 0.6608], ["Si", 0.3679, 0.7631, 0.5102], ["Si", 0.4204, 0.4797, 0.7996], ["O", 0.3884, 0.6602, 0.686], ["O", 0.7826, 0.2336, 0.902], ["Si", 0.5729, 0.6255, 0.8923], ["Si", 0.0226, 0.7557, 0.5288], ["O", 0.0616, 0.6401, 0.3286], ["O", 0.3197, 0.5265, 0.7799], ["P", 0.6699, 0.4371, 0.3534], ["Si", 0.1582, 0.982, 0.4534], ["Si", 0.3783, 0.4331, 0.5808], ["O", 0.6608, 0.7927, 0.2371], ["Si", 0.8801, 0.8461, 0.3451], ["O", 0.9589, 0.7781, 0.3692], ["O", 0.6441, 0.4052, 0.3015], ["P", 0.022, 0.4357, 0.6445], ["O", 0.9776, 0.4114, 0.4631], ["Si", 0.0141, 0.5598, 0.2799], ["O", 0.2908, 0.1098, 0.4756], ["H", 0.6352, 0.7768, 0.2051], ["H", 0.0838, 0.3357, 0.1869], ["H", 0.7587, 0.2255, 0.2242], ["H", 0.1406, 0.579, 0.2207], ["H", 0.3134, 0.131, 0.9118], ["H", 0.1408, 0.3025, 0.8999], ["H", 0.7282, 0.2752, 0.9063], ["H", 0.9251, 0.0847, 0.8854]]}, "definitions": "The barrier for holes is the channel's valence edge less the insulator's, and that for electrons is the insulator's conduction edge less the channel's. By our own rule, the glass's valence edge passes over one filled level for every 20 anions, which in oxides usually puts it 0.2 to 0.7 eV under the highest, and with nitrogen can put it further. Its conduction edge passes over up to as many empty levels that are spread over fewer than ten atoms.", "run_times": ["r²SCAN and HSE06 on the channel in our DFT code, 2 runs (3 to 12 atoms): 10 to 58 s each on 16 vCPUs (AMD EPYC).", "melt, quench and vibrations of the glass with PET-MAD, 6 runs (124 atoms): 1,257 to 6,115 s each on 4 vCPUs (AMD EPYC, Intel Xeon).", "r²SCAN relaxation of the glass in our DFT code, 6 runs (124 atoms): 129 to 330 s each on 16 vCPUs (AMD EPYC, Intel Xeon).", "levels of the glass in our DFT code, once with HSE06 and twice with dielectric-dependent PBE0, 6 runs (124 atoms): 301 to 378 s each on 16 vCPUs (AMD EPYC).", "melt and quench of the film with PET-MAD, 16 runs (136 atoms): 2,021 to 2,510 s each on 4 vCPUs (AMD EPYC).", "relaxation of the sheet on the film with PET-MAD and D3, 16 runs (172 atoms): 573 to 1,009 s each on 4 vCPUs (AMD EPYC).", "r²SCAN+rVV10 relaxation of the stack in our DFT code, 16 runs (172 atoms): 79 to 192 s each on 16 vCPUs (AMD EPYC, Intel Xeon)."]}